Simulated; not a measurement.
{"formula": "Ba2NiTe4O10Cl2", "space_group": "P-1", "property": "band gap", "method": {"name": "HSE06, without phonons or spin–orbit coupling, but for the values that name the coupling", "program": "dft", "known_error": "In our tests on 44 magnetic insulators of 3d metals, HSE06 missed the measured gap, mostly an edge of absorption, by 0.7 eV on average, and was usually too wide."}, "notes": ["Whether the gap is direct is judged in the zone of the magnetic cell, which is twice as large as the crystal's primitive cell and folds its bands.", "Excitations within a partly filled d shell can absorb light far below this gap.", "That is with the moments along c, and is only an estimate, since a magnet's band edges may be other states in the two methods.", "The remaining notes are on the crystal's structure and ground state.", "r²SCAN+U can choose the wrong magnetic order, or give one to a crystal that really has none."], "structure": {"cell": {"a": 5.531, "b": 7.846, "c": 8.992, "alpha": 92.51, "beta": 101.71, "gamma": 111.06}, "sites": [["Ba", "2i", 0.2875, 0.1661, 0.3883], ["Ni", "1a", 0, 0, 0], ["Te", "2i", 0.0478, 0.6267, 0.362], ["Te", "2i", 0.4725, 0.8129, 0.1024], ["Cl", "2i", 0.1449, 0.3323, 0.0897], ["O", "2i", 0.1352, 0.8373, 0.4951], ["O", "2i", 0.1621, 0.0725, 0.8154], ["O", "2i", 0.2363, 0.5104, 0.4963], ["O", "2i", 0.3759, 0.0221, 0.1144], ["O", "2i", 0.4032, 0.7569, 0.3037]], "relaxed_in": "r²SCAN+U (U = 2.4 eV on Ni)", "starting_structure": "a calculated one from the Open Quantum Materials Database"}, "values": {"band_gap_eV": 4.51, "gap_type": "indirect", "least_direct_gap_eV": 4.56, "band_gap_with_spin_orbit_eV": 4.49, "sizes_of_the_largest_moments_within_atomic_spheres_μB": {"Ni": 1.69}}, "ground_state": {"method": "r²SCAN+U", "program": "dft", "energy_above_hull_meV_per_atom": 0, "band_gap_eV": 3.59, "band_gap_with_spin_orbit_eV": 3.57, "magnetic_order": "antiferromagnetic"}, "notes_on_the_results": {"notes": ["The gap with spin–orbit coupling is HSE06's, less the 0.02 eV that the coupling takes from the gap in r²SCAN+U on this structure."]}, "run_times": {"this_property": ["HSE06 single point with band energies (38 atoms, 12 k-points, bands at 7 k-points, spin-polarised): 1.7 min on 32 vCPUs (AMD EPYC)."]}}